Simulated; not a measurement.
{"formula": "La4AlSnO", "space_group": "Cmcm", "property": "Bader charges", "method": {"name": "r²SCAN, with Bader's analysis of the density", "program": "our DFT code", "known_error": "In our tests on over 100 crystals, our DFT code's and VASP's mean charges of an element differed by 0.01 e in the median, and by about 0.3 e at most, in perchlorates, where our DFT code's match a calculation with all the electrons."}, "notes": ["Sites are numbered by element in the order of the structure's list, and are given only where an element's atoms differ by 0.05 e or more.", "A Bader charge is not an oxidation state: in a salt it's usually smaller, and in an alloy it also counts how the atoms share the space.", "Our own script averages the atoms' charges, and gives any maximum of the density on a bond between two like atoms of a non-metal or metalloid to those atoms.", "Electrons between the atoms, as in an electride, count as an atom's unless the density has a maximum there.", "The values leave out spin–orbit coupling."], "caution": "The crystal's structure or ground state is in some doubt; see the notes after the results.", "structure": {"cell": {"a": 6.862, "b": 17.553, "c": 6.857}, "sites": [["La", "4c", 0, 0.0624, 0.25], ["La", "4c", 0, 0.4213, 0.25], ["La", "8d", 0.25, 0.25, 0], ["Al", "4c", 0, 0.8824, 0.25], ["Sn", "4c", 0, 0.6111, 0.25], ["O", "4c", 0, 0.2723, 0.25]], "relaxed_in": "r²SCAN", "starting_structure": "a calculated one from the Alexandria database"}, "values": {"mean_charges_e": {"La": 1.29, "Al": -1.75, "Sn": -1.98, "O": -1.44}, "charges_of_unlike_sites_e": {"La1": 1.17, "La2": 1.45, "La3": 1.28}, "mean_basin_volumes_Å3": {"La": 26.5, "Al": 40.7, "Sn": 46.3, "O": 13.5}}, "ground_state": {"method": "r²SCAN", "program": "our DFT code", "energy_above_hull_meV_per_atom": 83, "magnetic_order": "ferromagnetic", "kind_of_order_is_decided_in_this_method": false}, "notes_on_the_results": {"notes": ["The remaining notes are on the crystal's structure and ground state.", "The magnetic order is undecided, since a rougher run with opposed spins, which are slight within the atomic spheres, ended near or below parallel spins and wasn't followed up. DFT often gives a metal weak moments that the real one lacks, so this one's may not be real."]}, "run_times": {"this_property": ["Our DFT code, r²SCAN single point with Bader charges (14 atoms, 200 k-points, spin-polarised): 72 s on 16 vCPUs (Intel Xeon)."]}}